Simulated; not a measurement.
{"formula": "ZrZnAl", "space_group": "P6_3/mmc", "property": "Bader charges", "method": {"name": "r²SCAN, with Bader's analysis of the density", "program": "our DFT code", "known_error": "In our tests on over 100 crystals, our DFT code's and VASP's mean charges of an element differed by 0.01 e in the median, and by about 0.3 e at most, in perchlorates, where our DFT code's match a calculation with all the electrons."}, "notes": ["A Bader charge is not an oxidation state: in a salt it's usually smaller, and in an alloy it also counts how the atoms share the space.", "Our own script averages the atoms' charges, and gives any maximum of the density on a bond between two like atoms of a non-metal or metalloid to those atoms.", "Electrons between the atoms, as in an electride, count as an atom's unless the density has a maximum there."], "structure": {"cell": {"a": 4.325, "c": 6.453}, "sites": [["Zr", "2a", 0, 0, 0], ["Zn", "2c", "1/3", "2/3", 0.25], ["Al", "2d", "1/3", "2/3", 0.75]], "relaxed_in": "r²SCAN", "starting_structure": "a calculated one from the Alexandria database"}, "values": {"mean_charges_e": {"Zr": 1.22, "Zn": -1.55, "Al": 0.33}, "mean_basin_volumes_Å3": {"Zr": 16.1, "Zn": 21.4, "Al": 14.7}}, "ground_state": {"method": "r²SCAN", "program": "our DFT code", "energy_above_hull_meV_per_atom": 15, "magnetic_order": "none"}, "notes_on_the_results": {"notes": ["The remaining notes are on the crystal's structure and ground state.", "The crystal lies 15 meV per atom above another structure of this formula, one built by analogy with a form of HfZnAl, in space group Imma."]}, "run_times": {"this_property": ["Our DFT code, r²SCAN single point with Bader charges (6 atoms, 1,152 k-points): 14 s on 4 vCPUs (AMD EPYC)."]}}